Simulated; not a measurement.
{"formula": "ZrCrMn", "space_group": "Imma", "property": "magnetic moments under pressure", "method": {"name": "r²SCAN, from cells of slightly less and more volume with the shape and atoms relaxed, at 0 K", "program": "dft", "known_error": "In our tests of r²SCAN on three strongly magnetic metals, the net moment's fall with pressure was within 12% of the measured one in two of them, but three times too small in YFe₂, and in 29 crystals whose d ln m/d ln V was 1 or more, another meta-GGA found no magnetic order in half, and typically differed by a factor of two in the rest."}, "notes": ["r²SCAN can give V, Cr or Mn moments that are too large, or that the real metal lacks, and may then make it far too soft. In one test, on ten metals in which a third or more of the atoms were of those elements and had at least 1 μB, three bulk moduli were 24 to 43% below the measured ones, and the rest within 18%.", "The remaining notes are on the crystal's structure and ground state.", "r²SCAN puts the magnetic metals Cr, Fe and Co too low in energy beside many of their compounds, so one that has been made can seem unstable, most of all where that element is among its competing phases.", "r²SCAN can give a metal moments that are too large, or that the real one lacks, and can choose the wrong order.", "r²SCAN's large moments on Cr or Mn made several metals' volumes over 5% too large in our tests."], "values": {"log_moment_slope_with_log_volume": 1.52, "hydrostatic_bulk_modulus_GPa": 84.9}, "structure": {"cell": {"a": 5.367, "b": 5.243, "c": 7.054}, "sites": [["Zr", "4e", 0, 0.25, 0.6254], ["Cr", "4c", 0.25, 0.25, 0.25], ["Mn", "4a", 0, 0, 0]], "relaxed_in": "r²SCAN", "starting_structure": "a calculated one from the Alexandria database"}, "ground_state": {"method": "r²SCAN", "program": "dft", "energy_above_hull_meV_per_atom": 48, "magnetic_order": "ferrimagnetic"}, "notes_on_the_results": {"notes": ["With 2% less and more volume (steps of 0.02 in ln V), and the shape and atoms relaxed, in the same magnetic order, the pressure changes by +1.77 and −1.63 GPa, which is a bulk modulus of 84.9 GPa. Each 1% of volume changes a by 0.28%, b by 0.26% and c by 0.46%.", "The integral of the spin density's size, which is 2.28 μB per atom, changes by −3.08% when squeezed and by +2.98% when stretched, so d ln m/d ln V is 1.52. The net moment changes by +0.015 and −0.019 μB per formula unit."]}, "run_times": {"this_property": ["r²SCAN relaxation in a fixed cell, 6 runs (6 atoms, 10×10×10 k-mesh, spin-polarised): from 14 s (1 step) to 22 s (3 steps) on 16 vCPUs (AMD EPYC), summing to 99 s."]}}